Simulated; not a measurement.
{"formula": "Cs3GaSe3", "space_group": "C2/m", "property": "orbital make-up of the electronic states", "method": {"name": "r²SCAN+rVV10, with Löwdin's projections of the states", "program": "our DFT code", "known_error": "In our tests on 61 crystals, our DFT code and VASP agreed within 0.05 eV on a centre and 1 point on a share nine times in ten, but another choice of orbitals often changes a share by 10 to 60% of itself, and typically moves a centre by 0.1 eV, or by 0.3 for an early metal's d and 0.7 for a metal's p."}, "notes": ["Our DFT code projects the states on free atoms' orbitals, made orthogonal by Löwdin's method, and our own script averages over energy, so counts and shares are approximate.", "A shell's centre is the mean energy of the middle 80% of its filled states, over all its element's atoms, and its marks are the means around their 10% and 90% points. Its count includes its share of the bonds, so a formally empty shell has one too.", "Energies are from the valence-band top, and states are counted down to −17 eV. A shell may have gaps between its marks, so its centre is a mean and needn't be a level. Weight in a distant band can pull a mark far out, and the centre too.", "The shares of the highest filled and the lowest empty state are means over any states that are degenerate with them. Those within 0.3 eV can differ, since a flatter band nearby can outweigh that state.", "The empty d shell of Cs isn't projected on, so the other atoms' shares take in part of that weight.", "These states are calculated without spin–orbit coupling, which would split Cs 5p and Se 4p.", "The remaining notes are on the crystal's structure and ground state.", "The gap in r²SCAN+rVV10 is typically 20 to 30% too narrow, by our tests."], "caution": "Some of these results are doubtful; see the notes after them.", "values": {"filled_shells": {"Cs 5p": {"electrons_per_atom": 6.0, "centre_eV": -8.09, "lower_mark_eV": -8.5, "upper_mark_eV": -7.8}, "Ga 4s": {"electrons_per_atom": 1.0, "centre_eV": -6.34, "lower_mark_eV": -12.4, "upper_mark_eV": -4.7}, "Ga 4p": {"electrons_per_atom": 1.8, "centre_eV": null, "lower_mark_eV": null, "upper_mark_eV": -1.5}, "Se 4p": {"electrons_per_atom": 5.0, "centre_eV": -0.99, "lower_mark_eV": -3.5, "upper_mark_eV": -0.2}}, "shares_within_0.3_eV_of_the_valence_band_top_percent": {"Se 4p": 95, "the rest": 5}, "shares_within_0.3_eV_of_the_conduction_band_bottom_percent": {"Ga 4s": 22, "Se 4p": 20, "Ga 4p": 6, "the rest": 52}, "shares_of_the_highest_filled_state_percent": {"Se 4p": 96, "the rest": 4}, "shares_of_the_lowest_empty_state_percent": {"Se 4p": 10, "Ga 4s": 9, "the rest": 81}}, "structure": {"cell": {"a": 9.434, "b": 13.613, "c": 8.57, "beta": 104.81}, "sites": [["Cs", "4g", 0, 0.1714, 0], ["Cs", "4h", 0, 0.2627, 0.5], ["Cs", "4i", 0.387, 0, 0.1515], ["Ga", "4i", 0.1595, 0, 0.654], ["Se", "4i", 0.1069, 0, 0.3546], ["Se", "8j", 0.2163, 0.3569, 0.221]], "relaxed_in": "r²SCAN+rVV10", "starting_structure": "a calculated one from the Open Quantum Materials Database"}, "ground_state": {"method": "r²SCAN+rVV10", "program": "our DFT code", "energy_above_hull_meV_per_atom": 8, "magnetic_order": "none"}, "notes_on_the_results": {"notes": ["Part of Ga 4p lies far down, among the s bands, which pull its lower mark down to −11.6 eV, and can pull its centre too, which comes out at −4.87 eV, so neither is given as a value.", "The highest energy at which Cs 5p holds most of the states is −7.71 eV, and the next band begins 2.45 eV above that.", "The rest of the states lies in shells that aren't named, such as most elements' outer s, or in no orbital, as between the atoms. At the conduction-band bottom it is so large that the named shells are a poor description. Most metals' empty p shells aren't projected on, so their neighbours' counts and shares take in part of that weight.", "The remaining notes are on the crystal's structure and ground state.", "The crystal lies 8 meV per atom above another structure of this formula, one from the Materials Project in space group P2_1/c."]}, "run_times": {"this_property": ["Our DFT code, r²SCAN+rVV10 single point with density of states (14 atoms, 48 k-points, 448-point k-mesh for the density of states): 74 s on 16 vCPUs (Intel Xeon)."]}}